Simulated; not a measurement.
{"formula": "La4Co3FeO12", "space_group": "P-1", "property": "band gap and magnetic moments under pressure", "method": {"name": "r²SCAN+U (U = 2.3 eV on Co and 2.5 eV on Fe), from cells of slightly less and more volume with the shape and atoms relaxed, at 0 K", "program": "dft", "known_error": "In our tests of r²SCAN on nine mostly stiff crystals without moments, the gap's dE/d ln V was on average 1.0 eV from the measured one and its dE/dP 7 meV per GPa, though a soft crystal's error per GPa can be many times that, and those tests say nothing of a magnet's slopes."}, "notes": ["The remaining notes are on the crystal's structure and ground state.", "In our tests on oxides, the gap in r²SCAN with a U missed measured ones by 0.5 eV on average, and was about as often too wide as too narrow.", "r²SCAN+U can choose the wrong magnetic order, or give one to a crystal that really has none."], "caution": "Some of these results are doubtful; see the notes after them.", "values": {"gap_slope_with_pressure_meV_per_GPa": -3.5, "gap_slope_with_log_volume_eV": 0.63, "least_direct_gap_slope_with_log_volume_eV": null, "log_moment_slope_with_log_volume": 0.66, "hydrostatic_bulk_modulus_GPa": 179}, "structure": {"cell": {"a": 5.451, "b": 5.518, "c": 7.669, "alpha": 90.12, "beta": 91.09, "gamma": 89.95}, "sites": [["La", "2i", 0.0048, 0.5002, 0.7526], ["La", "2i", 0.4978, 0.0014, 0.2493], ["Co", "1a", 0, 0, 0], ["Co", "1b", 0, 0, 0.5], ["Co", "1e", 0.5, 0.5, 0], ["Fe", "1h", 0.5, 0.5, 0.5], ["O", "2i", 0.0022, 0.0527, 0.2489], ["O", "2i", 0.216, 0.7063, 0.0249], ["O", "2i", 0.218, 0.2726, 0.5277], ["O", "2i", 0.292, 0.2183, 0.9721], ["O", "2i", 0.2739, 0.7834, 0.4744], ["O", "2i", 0.4993, 0.555, 0.7537]], "relaxed_in": "r²SCAN+U (U = 2.3 eV on Co and 2.5 eV on Fe)", "starting_structure": "a calculated one from the Materials Project"}, "ground_state": {"method": "r²SCAN+U", "program": "dft", "energy_above_hull_meV_per_atom": 0, "band_gap_eV": 1.32, "magnetic_order": "ferromagnetic", "kind_of_order_is_decided_in_this_method": false}, "notes_on_the_results": {"notes": ["With 2% less and more volume (steps of 0.02 in ln V), and the shape and atoms relaxed, in the same magnetic order, the pressure changes by +3.75 and −3.42 GPa, which is a bulk modulus of 179 GPa. Each 1% of volume changes a by 0.34%, b by 0.35% and c by 0.31%, and the angles too.", "The r²SCAN+U gap changes by −14 meV when squeezed and by +12 meV when stretched, so dE/d ln V is 0.63 eV and dE/dP is −3.5 meV per GPa.", "The least direct gap is given no slope, since the cell folds the bands of a smaller one.", "The integral of the spin density's size, which is 0.51 μB per atom, changes by −1.37% when squeezed and by +1.27% when stretched, so d ln m/d ln V is 0.66. The net moment doesn't change.", "A slope of under 1 eV in the volume is within the method's error, so even its sign is unsure."]}, "run_times": {"this_property": ["r²SCAN+U relaxation in a fixed cell, 11 runs (20 atoms, 180 k-points, spin-polarised): from 79 s (3 steps) to 4.0 min (6 steps) on 16 vCPUs (AMD EPYC), summing to 31 min.", "r²SCAN+U single point with band energies, 3 runs (20 atoms, 180 k-points, bands at 96 k-points, spin-polarised): 39 to 61 s each on 16 vCPUs (AMD EPYC), summing to 2.4 min.", "Together these used 8.9 vCPU-hours."]}}